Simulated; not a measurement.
{"formula": "Zn4SeS3", "space_group": "P-43m", "property": "a dopant's or impurity's charge states, levels and formation energy", "of": {"defect": "Ca on Zn's site"}, "series": ["Guests on Zn's site in Zn4SeS3 (P-43m)", "Ca on Zn's site in different crystals"], "results": {"r²SCAN": {"method": {"name": "r²SCAN supercell at one k-point, searched from several starting structures in PBEsol, corrected for its size, and set against HSE06's band edges, with the energies of the states that are stable or nearly so from a larger supercell of 96 atoms", "program": "VASP 6.6.1 for the supercells and the alignment of the band edges, and our DFT code for the host's permittivities, gap in HSE06 and competing phases, with our own scripts for the search, the relaxations and the size correction", "known_error": "As it's run here, against 16 measured levels of s and p elements on a site (12 in Si or Ge), this method was 0.09 eV off on average, or 7% of the gap (34% at worst), where guessing mid-gap is 31% off. That passed our mark. It gave no value for 2 more. The tests of the method as it's run here weren't blind: the calculation, and our rules for which values count, were refined after results on those cases had been seen, though nothing was fitted to them. Formation energies were checked only for 8 interstitial 3d metals in Si, and were 0.43 eV (16%) from measured ones on average, and mostly too low.", "formation_energies": "They are VASP's, all lowered by 0.01 eV, which is our DFT code's difference from it on single points at a charge of 0, each with its own elements. That is because VASP's PAW files here are lighter."}, "values": {"host_band_gap_in_HSE06_eV": 3.03, "stable_charges": [0], "transition_levels": [], "formation_energy_with_fermi_level_at_valence_band_top_eV": {"+2": 2.1, "0": 1.31, "-1": 5.19, "-2": 8.38}, "formation_energy_with_fermi_level_in_mid_gap_eV": 1.31, "growth_for_these_energies": {"favours_the_defect": "most", "chemical_potentials_from_elements_at_0_K_eV": {"Ca": -4.63, "Zn": -1.7}, "in_equilibrium_with": ["the phases into which the crystal would decompose, in its place", "solid ZnS from the Materials Project", "solid CaS from the Materials Project"]}}, "bader_charges": {"method": "Bader's partition of r²SCAN's density in our DFT code, on VASP's structures and spins, in units of e. They are usually much smaller than formal charges.", "by_the_cell's_charge": {"0": {"guest": 1.49, "atom_that_it_replaces": 0.93, "nearest_neighbours": [{"element": "Se", "count": 1, "mean_charge": -0.98, "in_the_perfect_crystal": -0.84}, {"element": "S", "count": 3, "mean_charge": -1.09, "in_the_perfect_crystal": -0.97}]}}}, "second_code": {"method": "Our DFT code repeated the stable states in r²SCAN as single points on VASP's structures and spins, with its own PAW files and its own energies of the elements. It then searched each for a lower electronic state, with the spin free and the atoms held. The structures, the band edges, any change in a larger supercell and any hydrogen-like estimate are taken from the first calculation, so those aren't checked.", "formation_energy_from_the_elements_in_mid_gap": {"VASP_eV": -1.6, "dft_eV": -1.62, "difference_as_percent": -0.9}, "search_by_charge": {"0": "It found no state more than 0.05 eV lower."}}}, "HSE06": {"method": {"name": "HSE06 supercell at one k-point, with the atoms relaxed from where r²SCAN left them after a search in PBEsol, and corrected for its size, with r²SCAN's changes of energy in a larger supercell of 96 atoms", "program": "Our DFT code, after the semilocal runs in VASP 6.6.1, with our own scripts for the search, the relaxations and the size correction", "known_error": "As it's run here, against 18 measured levels of s and p elements on a site (13 in Si or Ge), this method was 0.08 eV off on average, or 9% of the gap (36% at worst), and mostly too high, where guessing mid-gap is 32% off. That passed our mark. The tests of the method as it's run here weren't blind: the calculation, and our rules for which values count, were refined after results on those cases had been seen, though nothing was fitted to them."}, "values": {"host_band_gap_eV": 3.03, "stable_charges": [0], "transition_levels": []}}, "DD-RSH-CAM": {"method": {"name": "DD-RSH-CAM supercell at one k-point, with the atoms relaxed from where r²SCAN left them after a search in PBEsol, and corrected for its size, with r²SCAN's changes of energy in a larger supercell of 96 atoms", "program": "Our DFT code, after the semilocal runs in VASP 6.6.1, with our own scripts for the search, the relaxations and the size correction", "known_error": "As it's run here, against 16 measured levels of s and p elements on a site (13 in Si or Ge), this method was 0.10 eV off on average, or 10% of the gap (42% at worst), and mostly too high, where guessing mid-gap is 31% off. That passed our mark. It gave no value for 2 more. The tests of the method as it's run here weren't blind: the calculation, and our rules for which values count, were refined after results on those cases had been seen, though nothing was fitted to them."}, "values": {"host_band_gap_eV": 3.71, "stable_charges": [2, 0], "further_charges_may_be_stable": true, "transition_levels": [{"charges": "+2/0", "above_valence_band_eV": 0.02, "below_conduction_band_eV": 3.69}]}}}, "agreement": "The functionals r²SCAN, HSE06 and DD-RSH-CAM disagree on whether this defect can turn positive (a donor level): in r²SCAN and HSE06 it is stable at a charge of 0; in DD-RSH-CAM at +2 and 0. A level counts here however deep it is, and needn't dope the crystal. Further charges may be stable in DD-RSH-CAM. No level has a value in two of them. These results aren't independent: the hybrids start from r²SCAN's structures and spins, or from each other's, and try no other charge, and r²SCAN takes HSE06's band edges.", "formation_energy_from_the_elements_in_mid_gap": {"about": "The guest comes from its element at 0 K, and any atom that it replaces returns to its own, so no compound limits their chemical potentials. The Fermi level is in the middle of HSE06's gap, and each method has its own lowest charge there. The elements have r²SCAN's structures and magnetic orders in each method, but for weak moments and moves worth under 0.05 eV, and any change that r²SCAN found in a larger supercell is added in each. Unless it's noted otherwise, the r²SCAN and rev-vdW-DF2 values are VASP's, shifted by our DFT code's difference from it on single points in r²SCAN. The HSE06 value comes from the same code and supercells as its levels, with no dispersion forces. The rev-vdW-DF2 value comes from single points in VASP on r²SCAN's structures and spins, at each charge within 0.5 eV of the lowest in r²SCAN. HSE06's and rev-vdW-DF2's formation energies haven't been checked against measurements.", "r²SCAN": {"program": "VASP, shifted towards our DFT code", "charge": 0, "energy_eV": -1.62}, "HSE06": {"program": "our DFT code", "charge": 0, "energy_eV": -1.35, "by_charge_with_fermi_level_at_valence_band_top_eV": {"0": -1.35}}, "rev-vdW-DF2": {"program": "VASP, shifted towards our DFT code", "charge": 0, "energy_eV": -1.5}, "agreement": {"on_the_sign": "they agree", "spread_eV": 0.27, "spread_as_percent_of_the_mean_size": 18}}, "explaining_quantities": {"about": "These are for the first supercell, and the charges that came out stable, except those whose energy is only an estimate. Each functional relaxes from the last one's structure, and stops once it's predicted to gain under 8 meV more (16 in r²SCAN, after its first step), so distances may be a few hundredths of an Å off its own minimum, or still the last one's. One k-point can split bonds that should be equal, by as much as 6% for a soft centre in a narrow gap, and so a splitting of that size doesn't show a real distortion. A guest's move off its site may be false too. Orbitals are Kohn–Sham ones at the supercell's one k-point, which misses the band edges, and count from that functional's own valence-band top with no correction for the cell's charge, so they aren't transition levels. The nearest atoms needn't all be bonded.", "host_band_edges_on_r²SCAN's_structure_with_the_mean_potentials_aligned": {"r²SCAN": {"valence_band_top_eV": 0.0, "conduction_band_bottom_eV": 2.4}, "HSE06": {"valence_band_top_eV": -0.42, "conduction_band_bottom_eV": 2.62}}, "host_static_permittivity_in_r²SCAN_principal_values": [8.8, 8.8, 8.8], "r²SCAN": {"moments_and_shares": "within VASP's atomic spheres", "nearest_atoms_of_the_replaced_atom_Å": {"S": [2.34, 2.34, 2.34], "Se": [2.42]}, "by_charge": {"0": {"no_atom_moved_in_this_functional": true, "nearest_atoms_Å": {"S": [2.62, 2.62, 2.62], "Se": [2.72]}, "guest_off_its_site_Å": 0.11, "largest_move_of_a_host_atom_Å": 0.32, "the_cell's_moment_μB": 0, "highest_filled_orbital": {"eV": -0.42, "percent_on_the_guest": 1}, "lowest_empty_orbital": {"eV": 3.7, "percent_on_the_guest": 6}}}}, "HSE06": {"moments_and_shares": "Hirshfeld's and Voronoi's, in our DFT code", "nearest_atoms_of_the_replaced_atom_Å": {"S": [2.34, 2.34, 2.34], "Se": [2.42]}, "by_charge": {"0": {"nearest_atoms_Å": {"S": [2.61, 2.61, 2.61], "Se": [2.69]}, "guest_off_its_site_Å": 0.1, "largest_move_of_a_host_atom_Å": 0.3, "the_cell's_moment_μB": 0, "highest_filled_orbital": {"eV": -0.45, "percent_on_the_guest": 1}, "lowest_empty_orbital": {"eV": 4.4, "percent_on_the_guest": 6}}}}, "DD-RSH-CAM": {"moments_and_shares": "Hirshfeld's and Voronoi's, in our DFT code", "nearest_atoms_of_the_replaced_atom_Å": {"S": [2.34, 2.34, 2.34], "Se": [2.42]}, "by_charge": {"+2": {"nearest_atoms_Å": {"S": [2.61, 2.62, 2.64, 3.2, 3.2], "Zn": [3.04, 3.09, 3.2], "Se": [3.12]}, "guest_off_its_site_Å": 1.44, "largest_move_of_a_host_atom_Å": 1.01, "the_cell's_moment_μB": 0, "highest_filled_orbital": {"eV": -0.39, "percent_on_the_guest": 2}, "lowest_empty_orbital": {"eV": 3.36, "percent_on_the_guest": 1}}, "0": {"nearest_atoms_Å": {"S": [2.6, 2.6, 2.6], "Se": [2.71]}, "guest_off_its_site_Å": 0.11, "largest_move_of_a_host_atom_Å": 0.3, "the_cell's_moment_μB": 0, "highest_filled_orbital": {"eV": -0.42, "percent_on_the_guest": 2}, "lowest_empty_orbital": {"eV": 5.02, "percent_on_the_guest": 7}}}}}, "structure": {"host": {"relaxed_in": "r²SCAN", "relaxed_by": "our DFT code", "cell": {"a": 5.459}, "sites": [["Zn", "4e", 0.2564, 0.2564, 0.2564], ["Se", "1a", 0, 0, 0], ["S", "3c", 0, 0.5, 0.5]], "starting_structure": "an ordered model of a disordered alloy, made by putting other elements into a structure from the Materials Project or the Crystallography Open Database and relaxing it with the learned potential PET-OMat"}, "defect_in_r²SCAN": {"supercell_vectors_Å": [[-5.459, -5.459, 5.459], [-5.459, 5.459, 5.459], [-5.459, 0.0, -10.918]], "the_16_nearest_atoms_from_the_guest_by_charge_Å": {"0": [["S", 1.43, -1.65, 1.45], ["S", 1.41, 1.47, -1.65], ["S", -1.66, 1.46, 1.42], ["Se", -1.59, -1.55, -1.57], ["Zn", 2.64, -0.07, 2.66], ["Zn", 2.64, 2.67, -0.08], ["Zn", -0.09, 2.67, 2.65], ["Zn", 2.63, -0.04, -2.91], ["Zn", -2.93, -0.04, 2.63], ["Zn", 2.64, -2.93, -0.05], ["Zn", -0.06, -2.93, 2.66], ["Zn", -0.08, 2.68, -2.93], ["Zn", -2.94, 2.67, -0.07], ["Zn", -0.08, -2.88, -2.89], ["Zn", -2.91, -2.88, -0.07], ["Zn", -2.91, -0.05, -2.9]]}}}, "notes": {"on all the methods": ["Charges from +2 to −2 were calculated, in a supercell of 48 atoms whose images lie 9.5 Å apart. There, at one mean-value k-point, away from Γ, VASP relaxed 30 defect structures with PBEsol, and then, with r²SCAN, the best at each charge that the defect held. A relaxation stops, often at its first step in the second functional, once it is predicted to gain under 4 meV more in the first or 8 meV in the second (16 after its first step), and that gain is counted. One that runs out of steps may have up to 50 meV left. The size correction (after Kumagai and Oba) uses a static permittivity of 8.8. Of the structures in PBEsol, 4 began from random distortions, at a charge of 0. Where PBEsol left other forms near the best there, the lowest few were relaxed in r²SCAN too. Last, five in PBEsol began from the best structure of a nearby charge. That stage found no clearly lower state that is counted.", "An electron that might trap itself beside it wasn't sought.", "Only the nearest neighbours are listed, so longer bonds may be left out.", "Every value leaves out spin–orbit coupling, which in r²SCAN narrows the host's gap by 0.05 eV (2%).", "The host was relaxed with its symmetry kept. On a coarser k-mesh that both codes took, VASP's gap with the supercell's PAW files differs from our DFT code's in HSE06 by −0.020 eV (−0.7%), and in DD-RSH-CAM by −0.018 eV (−0.5%).", "DD-RSH-CAM's share of exact exchange comes from the electronic permittivity in r²SCAN, and wasn't made self-consistent. Fitted to the screening in the random-phase approximation on r²SCAN's bands, its inverse range is 1.28 Å⁻¹.", "The search can still miss a lower structure. In 91 settled defects of a random sample, twelve further random starting structures at each charge that they held lowered the least energy at some Fermi level by over 0.1 eV in 11, in r²SCAN's first supercell. The median of those falls was 0.4 eV (17% of the gap), and the largest 1.9 eV. Counting unstable charges too, 27 of 424 states fell by over 0.1 eV. This record's values include no such further random structures.", "To scale any error here, 0.1 eV is 3.3% of this crystal's gap in HSE06. The tests and other runs of ours that the methods' notes cite mostly used earlier builds of the programs."], "on r²SCAN": ["Aligned by the mean electrostatic potential, HSE06's valence-band top lies 0.42 eV below r²SCAN's, and its conduction-band bottom 0.22 eV above r²SCAN's, whose gap is 2.40 eV with the supercell's settings. Unless it is said below, a deep level stays put while those edges move, so its depth changes by that edge's shift.", "With r²SCAN, VASP also relaxed the states that are stable or nearly so in a larger supercell, of 96 atoms whose images lie 13.4 Å apart, and corrected them likewise. That changed their energies by 0.00 eV at 0. The results include those changes, while the structures are the first cell's. Any other charge takes the change of the nearest one that was repeated. Counting from the valence-band top, the first cell alone gave no level in the gap.", "The defect is neutral at every Fermi level, with no level in the gap. No positive state was found to be stable in the gap (though the crossing (+2/0) lies only 0.39 eV inside the valence band).", "At a charge of 0, it has 3 S at 2.62 Å and 1 Se at 2.72 Å, where Zn had 3 S at 2.34 Å and 1 Se at 2.42 Å.", "At a charge of +2 it or the atoms near it can rearrange, but the best such structure that was found misses being stable by 0.78 eV where it comes nearest: it has 3 S at 2.64 to 2.67 Å, 3 Zn at 3.04 to 3.20 Å and 1 Se at 3.13 Å, where Zn had 3 S at 2.34 Å and 1 Se at 2.42 Å, and lies 1.4 Å off the site, and one Se atom has moved 1.0 Å towards the defect's site, and one S and one Se have formed a bond of 2.28 Å.", "These energies put the crystal 8 meV per atom above its competing phases of other formulas, which is within the functional's error, so it is taken as level with them, which narrows the chemical potentials' range or fixes them.", "HSE06 often makes so wide a gap too narrow, by a few tenths of an eV or, in the widest, by over 2 eV, so levels may lie further from one edge or both than is given, and one just inside the true gap may be missed. The edges' error also passes into the formation energies of charged states, and of those with a shallow or localised carrier.", "The chemical potentials rest on energies at 0 K in r²SCAN, by our DFT code, of the elements, the host and any competing phases, each relaxed within its symmetry and searched for lower magnetic states in small cells. Those phases were picked from lists of known and predicted crystals by earlier calculations and learned potentials' estimates, so one may have been missed. Unmeasured cells that seem to be only the host with a little of the guest weren't counted.", "The formation energy depends only on the difference between the two chemical potentials, and other pairs may give the same."], "on HSE06": ["Our DFT code then relaxed the perfect cell and four of the defect's structures in HSE06, on the same lattice. The perfect cell's atoms hardly moved. The valence-band top and the gap of 3.03 eV are HSE06's by our DFT code for the crystal's own cell, whose atoms were relaxed likewise, but on a k-mesh and with its symmetry kept. That hardly changed the gap.", "At each structure's end our DFT code searched for a lower electronic state, with the net spin free. The atoms were held in that search, so it can miss a state that is lower only once they have moved. For the states that count it found none more than 0.03 eV lower.", "With r²SCAN, VASP also relaxed the states that are stable or nearly so in a larger supercell, of 96 atoms whose images lie 13.4 Å apart, and corrected them likewise. That changed their energies by 0.00 eV at 0. HSE06 wasn't run in that cell, and its energies at those charges are given the same changes. Any other charge takes the change of the nearest one that was repeated.", "The defect is neutral at every Fermi level, with no level found in the gap. No positive state was found to be stable in the gap (though the crossing (+2/0) lies only 0.34 eV inside the valence band). No negative state was found to be stable in the gap.", "Counting from the valence-band top, the study from r²SCAN's energies, in the same gap, has no level in the gap.", "At a charge of 0, it has 3 S at 2.61 Å and 1 Se at 2.69 Å, where Zn had 3 S at 2.34 Å and 1 Se at 2.42 Å.", "At a charge of +2 it can rearrange, but the best such structure that was found misses being stable by 0.67 eV where it comes nearest: it has 3 S at 2.62 to 2.65 Å, 2 Zn at 3.04 to 3.08 Å and 1 Se at 3.14 Å, where Zn had 3 S at 2.34 Å and 1 Se at 2.42 Å, and lies 1.4 Å off the site, and one Se atom has moved 1.0 Å towards the defect's site, and one S and one Se have formed a bond of 2.25 Å.", "The defect's own relaxation in HSE06 gained 0.02 eV at +2, 0.00 eV at 0, 0.02 eV at −1 and 0.02 eV at −2.", "HSE06 often makes so wide a gap too narrow, by a few tenths of an eV or, in the widest, by over 2 eV, so levels may lie further from one edge or both than is given, and one just inside the true gap may be missed."], "on DD-RSH-CAM": ["Our DFT code then relaxed the perfect cell and four of the defect's structures in DD-RSH-CAM, on the same lattice. The perfect cell's atoms hardly moved. The valence-band top and the gap of 3.71 eV are DD-RSH-CAM's by our DFT code for the crystal's own cell, whose atoms were relaxed likewise, but on a k-mesh and with its symmetry kept. That widened the gap by 0.01 eV. DD-RSH-CAM's share of exact exchange falls from 100% at short range to 18% at long range, which is the inverse of the crystal's electronic permittivity, and is half way between at 0.4 Å.", "At each structure's end our DFT code searched for a lower electronic state, with the net spin free. The atoms were held in that search, so it can miss a state that is lower only once they have moved. For the states that count it found none more than 0.03 eV lower.", "With r²SCAN, VASP also relaxed the states that are stable or nearly so in a larger supercell, of 96 atoms whose images lie 13.4 Å apart, and corrected them likewise. That changed their energies by 0.00 eV at 0. DD-RSH-CAM wasn't run in that cell, and its energies at those charges are given the same changes. Any other charge takes the change of the nearest one that was repeated.", "As the Fermi level rises through the gap, the defect's charge goes from +2 to 0. (+2/0) lies 0.02 eV above the valence-band top and 3.69 eV below the conduction-band bottom. It takes more than one electron at once, and there the charge +1 lies at most 0.02 eV higher (which is what a free hole adds to the charge of 0), so the size of any negative U isn't known. No negative state was found to be stable in the gap.", "Counting from the valence-band top, the study from r²SCAN's energies, in HSE06's gap of 3.0 eV, has no level in the gap.", "At a charge of 0, it has 3 S at 2.60 Å and 1 Se at 2.71 Å, where Zn had 3 S at 2.34 Å and 1 Se at 2.42 Å. At a charge of +2, it has 3 S at 2.61 to 2.64 Å, 2 Zn at 3.04 to 3.09 Å and 1 Se at 3.12 Å, where Zn had 3 S at 2.34 Å and 1 Se at 2.42 Å, and lies 1.4 Å off the site, and one Se atom has moved 1.0 Å towards the defect's site, and one S and one Se have formed a bond of 2.23 Å.", "At a charge of −2 it can rearrange, but the best such structure that was found misses being stable by 0.80 eV where it comes nearest: it has 3 S at 2.63 Å, 1 Se at 2.73 Å and 3 Zn at 3.11 to 3.18 Å, where Zn had 3 S at 2.34 Å and 1 Se at 2.42 Å.", "The defect's own relaxation in DD-RSH-CAM gained 0.05 eV at +2, 0.01 eV at 0, 0.03 eV at −1 and 0.06 eV at −2.", "That near the valence-band top, and at so high a charge, (+2/0) may not lie in the gap at all, given the error of the correction for the cell's size.", "This Ca has no valence electron left to give once the defect's charge is 0, so at +2 the further holes are on the host's atoms."]}, "run_times": ["HSE06 single point, with a search for lower states, in our DFT code (48 atoms): 111 s on 8 vCPUs (AMD EPYC).", "HSE06 relaxation, with a search for lower states, in our DFT code, 5 runs (48 atoms): 55 to 357 s each on 8 vCPUs (AMD EPYC).", "HSE06 band edges of the host in our DFT code (8 atoms): 5 s on 16 vCPUs (AMD EPYC).", "HSE06 relaxation of the host's own cell in our DFT code (8 atoms): 12 s on 8 vCPUs (AMD EPYC).", "HSE06 band edges of the host in our DFT code (8 atoms): 9 s on 8 vCPUs (AMD EPYC).", "DD-RSH-CAM single point, with a search for lower states, in our DFT code (48 atoms): 128 s on 8 vCPUs (AMD EPYC).", "DD-RSH-CAM relaxation, with a search for lower states, in our DFT code, 5 runs (48 atoms): 63 to 1,055 s each on 8 vCPUs (AMD EPYC, Intel Xeon).", "DD-RSH-CAM band edges of the host in our DFT code (8 atoms): 8 s on 16 vCPUs (AMD EPYC).", "DD-RSH-CAM relaxation of the host's own cell in our DFT code (8 atoms): 11 s on 8 vCPUs (AMD EPYC).", "DD-RSH-CAM band edges of the host in our DFT code (8 atoms): 12 s on 8 vCPUs (AMD EPYC).", "HSE06 single point of a reference in our DFT code, 2 runs (1 to 2 atoms): 12 to 15 s each on 8 vCPUs (AMD EPYC).", "r²SCAN single point, with a search for lower states, in our DFT code, 2 runs (48 atoms): 29 to 33 s each on 8 vCPUs (AMD EPYC).", "r²SCAN single point of a reference in our DFT code, 2 runs (1 to 2 atoms): 4 s each on 8 vCPUs (AMD EPYC)."]}